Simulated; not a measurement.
{"material": "amorphous SiO₂/largely crystalline HfO₂ with an oxide layer of 50% Li and 50% Ti", "family": "dipole layers between amorphous silica and largely crystalline hafnia", "design": {"dopant": "Li", "codopant": "Ti", "share": 50}, "added_cations_1e14_per_cm2": {"Li": 3.63, "Ti": 3.63}, "method": "Learned potentials made this structure. NEP89 quenched the two films, and PET-MAD relaxed them, and then, with every mass set to 25 u, melted the middle of the stack at 5000 K, held it at 3200 K for 4.5 ps, cooled it to 1400 K in 9 ps and then to 100 K, and relaxed it. r²SCAN at 500 eV (PAW, Γ point, dipole correction) then relaxed it for up to 12 steps, towards 0.12 eV/Å. Atoms tagged 0 stayed where the potentials put them, and those tagged 2 moved as one body. The undoped stacks' and crystalline oxides' values were calculated beforehand in the DFT code, with the same PAW files. A threshold shift is the vacuum step of a blank, which is the same stack with a layer of HfO₂, less this stack's.", "check_against_measurements": "This method missed its check: for six elements, differences between mean shifts were 0.32 V off, where 0.25 was allowed and predicting no change gives 0.44. That supports a large change's direction, and not its size. The other quantities are unchecked. No measured shift was compared for Li. Measured with Ti alone, in other stacks: about +0.25 V for 1 nm of its oxide (Maeng et al., Applied Physics Letters 96, 082905, 2010).", "limits": "There is no silicon channel, gate metal or fixed charge, and the layer was put at the interface by hand. The potentials have no explicit long-range electrostatics. PET-MAD's energies favour large dipoles more than r²SCAN's do, so it probably exaggerates differences between layers. The slab's free faces can set its gap. The melt's height is fixed by an assumed volume for each oxide, which the added thickness mostly repeats.", "note": "This is one small glass. Its step scatters from glass to glass by 0.6 to 1.2 V, depending on the layer, so only the mean of many is a prediction. A state's shares are as the DFT code divides it among the atoms, and another division would give other shares.", "zero_of_the_shifts": "The blank only adds HfO₂ to HfO₂, which should shift nothing, yet its vacuum step lies 0.26 ± 0.05 V from that of the stack with no layer, for an unknown cause. So the zero of these shifts is unsure by about that much, and those from the blank were mostly more negative than the measured ones.", "threshold_shift_of_all_cells_V": {"mean": -0.652, "standard_error": 0.075, "cells": 128, "mean_from_the_stack_with_no_layer": -0.387}, "r2SCAN": {"vacuum_step_hafnia_less_silica_eV": -0.32, "slab_gap_eV": 3.504, "highest_filled_state_shares": {"O": 0.94, "Si": 0.02, "Hf": 0.03, "Li": 0.0, "Ti": 0.01}, "lowest_empty_state_shares": {"O": 0.22, "Si": 0.01, "Hf": 0.09, "Li": 0.0, "Ti": 0.68}, "threshold_shift_V": -0.957, "largest_force_left_eV_per_angstrom": 0.466, "dopants": {"Li": {"effective_coordination_number": 2.89, "oxygen_bond_angstrom": 1.923, "share_of_its_oxygens_on_Si": 0.5, "share_of_its_oxygens_on_Hf": 0.5}, "Ti": {"effective_coordination_number": 4.36, "oxygen_bond_angstrom": 1.87, "share_of_its_oxygens_on_Si": 0.2, "share_of_its_oxygens_on_Hf": 0.6}}, "Si_O_Si_bridges": 45, "oxygens_on_one_Si": 6, "O_O_bonds": 0}, "structure_from_the_learned_potentials": {"cell_angstrom": [10.5, 10.5, 28.0], "elements": "O O O O O O Si O Si Si Si O O O O O Si Si Si O O O O O O Si Si Si O O O Si O O O O Si O O O O Si O O O O Si Si O O Si Si O O Si O O O O O Si Si Si Si O O O Si O O O Si O O Hf O O Hf Hf Hf O O O Hf O O O O Hf O O O Hf O O Hf O O O O Hf O Hf O O Hf O O O O O O Hf Hf Hf O Hf Hf O O O Hf Hf O Hf O O O Hf O Hf O O O O O O O O Hf Hf O O Hf O Li O O O O Ti Li Li O O Li Ti Ti O O O Ti", "tags": "010001100100101110101101100111011110100001101111011100001100000110101010222211121121122122122121222111221222211122111111122211121211212121222211111111111111111111", "positions_angstrom": [[2.609, 7.785, 8.177], [6.75, 4.865, 19.132], [5.663, 5.964, 8.394], [4.306, 8.141, 6.229], [8.296, 1.01, 6.065], [9.141, 5.943, 11.433], [9.53, 9.902, 11.89], [8.242, 5.737, 7.389], [5.286, 4.387, 8.328], [9.029, 4.271, 11.278], [10.488, 8.053, 6.343], [6.395, 3.799, 7.318], [3.288, 3.192, 11.365], [2.153, 3.563, 5.609], [5.352, 4.019, 9.943], [1.312, 9.889, 9.174], [2.41, 4.561, 11.566], [8.825, 5.439, 5.902], [1.286, 8.281, 9.027], [3.838, 4.085, 7.666], [4.455, 1.286, 9.759], [3.193, 5.983, 11.601], [0.274, 1.742, 5.898], [10.473, 9.682, 13.123], [5.461, 9.71, 12.793], [6.728, 1.001, 6.396], [0.624, 3.317, 6.143], [3.824, 9.883, 13.013], [7.772, 6.99, 9.585], [9.958, 0.517, 10.792], [6.477, 1.127, 8.023], [5.6, 0.332, 9.154], [2.858, 8.569, 12.792], [6.476, 10.068, 10.292], [5.633, 4.62, 12.916], [6.797, 8.0, 7.413], [0.63, 3.531, 9.308], [1.538, 8.068, 5.825], [9.853, 0.628, 8.093], [2.889, 5.972, 6.153], [6.051, 10.086, 5.972], [2.974, 7.599, 11.408], [1.134, 2.003, 9.528], [4.785, 4.361, 5.249], [3.364, 0.59, 12.02], [1.521, 4.562, 10.181], [4.079, 1.803, 11.26], [0.296, 0.624, 9.417], [9.567, 6.902, 5.605], [9.622, 3.757, 9.862], [6.659, 9.405, 11.768], [8.421, 7.308, 10.994], [9.976, 4.324, 5.573], [4.895, 9.647, 8.293], [7.15, 6.618, 8.206], [6.222, 2.207, 5.412], [1.773, 3.448, 16.666], [1.573, 7.688, 10.497], [7.487, 4.775, 5.14], [0.604, 3.731, 7.697], [3.409, 4.463, 6.132], [5.507, 8.925, 6.975], [6.265, 3.812, 5.698], [5.926, 3.791, 11.521], [4.265, 8.203, 10.734], [0.049, 7.833, 7.994], [4.965, 3.186, 16.799], [2.859, 7.511, 6.593], [7.489, 3.87, 11.224], [9.984, 9.557, 5.994], [7.956, 10.233, 12.385], [9.77, 0.587, 6.486], [8.806, 3.604, 20.846], [1.813, 8.855, 20.853], [7.056, 10.268, 21.332], [3.556, 1.209, 22.86], [0.51, 2.224, 18.564], [4.182, 1.266, 15.862], [1.936, 3.958, 18.594], [5.308, 2.356, 22.434], [5.555, 2.209, 11.91], [10.236, 7.621, 15.673], [3.561, 8.9, 22.812], [0.452, 1.439, 16.186], [2.36, 8.091, 15.497], [1.809, 6.133, 21.044], [7.059, 6.459, 22.856], [9.132, 7.166, 18.005], [7.058, 5.018, 21.33], [1.808, 3.605, 20.849], [8.478, 6.012, 14.091], [5.311, 3.602, 20.848], [3.557, 10.268, 21.335], [6.84, 7.811, 18.592], [8.808, 8.853, 20.85], [7.271, 6.075, 17.692], [0.059, 6.459, 22.858], [5.306, 0.881, 21.046], [7.058, 1.21, 22.856], [5.272, 0.218, 17.314], [10.423, 6.04, 16.881], [0.076, 4.724, 19.116], [8.807, 2.356, 22.431], [3.559, 3.65, 22.806], [8.182, 9.824, 16.933], [1.81, 7.604, 22.436], [1.808, 0.882, 21.045], [0.057, 1.21, 22.858], [3.56, 6.457, 22.856], [6.254, 1.472, 15.252], [0.571, 7.091, 13.29], [3.731, 4.794, 19.147], [0.058, 10.27, 21.334], [3.558, 5.018, 21.33], [8.721, 9.017, 18.697], [7.115, 7.813, 11.886], [5.133, 3.312, 18.796], [5.078, 4.337, 15.05], [8.812, 4.718, 17.252], [0.367, 4.984, 15.193], [7.101, 2.406, 18.532], [5.309, 7.605, 22.432], [1.808, 2.356, 22.434], [0.057, 8.901, 22.809], [5.277, 9.143, 18.657], [1.815, 6.075, 17.557], [9.064, 1.982, 16.873], [8.808, 0.88, 21.044], [1.92, 0.662, 18.799], [5.306, 8.853, 20.847], [7.184, 1.032, 17.001], [7.086, 10.218, 19.229], [5.309, 6.13, 21.041], [3.51, 10.036, 19.27], [7.056, 8.901, 22.806], [0.227, 10.157, 15.569], [7.058, 3.652, 22.808], [0.898, 2.282, 14.485], [0.055, 3.652, 22.805], [0.058, 5.02, 21.331], [8.809, 7.605, 22.435], [8.809, 6.132, 21.044], [0.057, 10.084, 19.12], [9.09, 3.23, 18.575], [2.352, 0.78, 16.867], [6.6, 1.139, 13.429], [3.289, 2.285, 18.938], [1.736, 4.461, 13.01], [9.398, 8.562, 10.931], [3.742, 10.41, 14.518], [1.865, 3.736, 14.765], [9.17, 9.173, 15.596], [6.865, 6.217, 13.286], [4.374, 7.764, 17.515], [9.73, 3.873, 12.63], [4.382, 7.742, 9.09], [10.034, 5.547, 13.587], [0.836, 8.47, 14.427], [3.543, 5.482, 15.33], [6.24, 5.601, 16.069], [3.642, 2.863, 14.626], [3.146, 6.908, 16.514]]}, "structure_after_r2SCAN": {"cell_angstrom": [10.5, 10.5, 28.0], "elements": "O O O O O O Si O Si Si Si O O O O O Si Si Si O O O O O O Si Si Si O O O Si O O O O Si O O O O Si O O O O Si Si O O Si Si O O Si O O O O O Si Si Si Si O O O Si O O O Si O O Hf O O Hf Hf Hf O O O Hf O O O O Hf O O O Hf O O Hf O O O O Hf O Hf O O Hf O O O O O O Hf Hf Hf O Hf Hf O O O Hf Hf O Hf O O O Hf O Hf O O O O O O O O Hf Hf O O Hf O Li O O O O Ti Li Li O O Li Ti Ti O O O Ti", "tags": "010001100100101110101101100111011110100001101111011100001100000110101010222211121121122122122121222111221222211122111111122211121211212121222211111111111111111111", "positions_angstrom": [[2.609, 7.785, 8.177], [6.314, 4.41, 18.786], [5.663, 5.964, 8.394], [4.306, 8.141, 6.229], [8.296, 1.01, 6.065], [8.993, 5.923, 11.551], [9.573, 9.868, 11.875], [8.242, 5.737, 7.389], [5.286, 4.387, 8.328], [8.885, 4.25, 11.338], [10.488, 8.053, 6.343], [6.395, 3.799, 7.318], [3.221, 3.109, 11.354], [2.153, 3.563, 5.609], [5.217, 4.004, 9.913], [1.285, 9.84, 9.238], [2.321, 4.467, 11.482], [8.825, 5.439, 5.902], [1.281, 8.237, 9.043], [3.838, 4.085, 7.666], [4.405, 1.316, 9.632], [3.126, 5.843, 11.703], [0.274, 1.742, 5.898], [10.699, 9.64, 12.934], [5.422, 9.734, 12.745], [6.728, 1.001, 6.396], [0.624, 3.317, 6.143], [3.755, 9.802, 12.868], [7.829, 6.93, 9.566], [9.893, 0.511, 10.76], [6.477, 1.127, 8.023], [5.586, 0.34, 9.139], [2.911, 8.44, 12.641], [6.456, 10.136, 10.309], [5.529, 4.478, 12.845], [6.797, 8.0, 7.413], [0.637, 3.503, 9.302], [1.538, 8.068, 5.825], [9.853, 0.628, 8.093], [2.889, 5.972, 6.153], [6.051, 10.086, 5.972], [3.01, 7.437, 11.33], [1.13, 1.97, 9.51], [4.785, 4.361, 5.249], [3.322, 0.461, 11.807], [1.636, 4.551, 10.001], [4.015, 1.739, 11.155], [0.279, 0.594, 9.425], [9.567, 6.902, 5.605], [9.707, 3.753, 10.036], [6.669, 9.426, 11.766], [8.356, 7.308, 11.011], [9.976, 4.324, 5.573], [4.895, 9.647, 8.293], [7.15, 6.618, 8.206], [6.222, 2.207, 5.412], [1.387, 2.892, 16.304], [1.578, 7.536, 10.455], [7.487, 4.775, 5.14], [0.604, 3.731, 7.697], [3.409, 4.463, 6.132], [5.507, 8.925, 6.975], [6.265, 3.812, 5.698], [5.852, 3.722, 11.436], [4.308, 7.946, 10.608], [0.049, 7.833, 7.994], [4.488, 3.022, 16.516], [2.859, 7.511, 6.593], [7.381, 3.857, 10.995], [9.984, 9.557, 5.994], [7.999, 10.176, 12.402], [9.77, 0.587, 6.486], [8.354, 3.118, 20.505], [1.361, 8.369, 20.512], [6.604, 9.783, 20.99], [3.104, 0.723, 22.519], [0.066, 1.756, 18.216], [3.661, 1.101, 15.786], [1.547, 3.464, 18.252], [4.856, 1.87, 22.093], [5.501, 2.128, 11.803], [10.584, 7.247, 15.859], [3.109, 8.414, 22.47], [-0.034, 1.04, 15.872], [2.354, 8.13, 15.198], [1.357, 5.647, 20.702], [6.607, 5.974, 22.514], [8.645, 6.718, 17.631], [6.605, 4.533, 20.988], [1.356, 3.119, 20.507], [8.393, 6.399, 14.418], [4.859, 3.116, 20.506], [3.105, 9.782, 20.993], [6.377, 7.352, 18.26], [8.355, 8.367, 20.508], [6.857, 5.632, 17.35], [-0.393, 5.973, 22.516], [4.854, 0.396, 20.704], [6.606, 0.724, 22.514], [4.776, -0.167, 17.052], [10.086, 5.547, 16.788], [-0.357, 4.266, 18.758], [8.355, 1.87, 22.09], [3.107, 3.165, 22.464], [7.708, 9.268, 16.553], [1.358, 7.118, 22.094], [1.356, 0.397, 20.704], [-0.395, 0.725, 22.517], [3.108, 5.972, 22.515], [5.8, 1.253, 15.141], [0.395, 7.002, 13.267], [3.3, 4.276, 18.889], [-0.394, 9.784, 20.992], [3.106, 4.533, 20.988], [8.24, 8.553, 18.346], [7.046, 7.835, 11.822], [4.729, 2.838, 18.49], [4.578, 4.124, 14.773], [8.37, 4.235, 16.942], [0.048, 4.653, 15.022], [6.645, 1.932, 18.22], [4.857, 7.119, 22.09], [1.356, 1.87, 22.092], [-0.395, 8.415, 22.468], [4.802, 8.689, 18.333], [1.494, 5.463, 17.37], [8.601, 1.495, 16.587], [8.356, 0.394, 20.702], [1.42, 0.134, 18.453], [4.854, 8.367, 20.505], [6.738, 0.512, 16.725], [6.63, 9.767, 18.872], [4.857, 5.645, 20.7], [3.037, 9.555, 18.934], [6.603, 8.416, 22.464], [-0.361, 9.721, 15.332], [6.606, 3.167, 22.466], [0.359, 1.886, 14.14], [-0.397, 3.166, 22.463], [-0.394, 4.534, 20.989], [8.356, 7.119, 22.093], [8.357, 5.646, 20.702], [-0.415, 9.609, 18.778], [8.616, 2.762, 18.248], [1.804, 0.258, 16.524], [6.292, 1.069, 13.384], [2.9, 1.765, 18.439], [1.363, 4.229, 12.73], [9.395, 8.51, 10.94], [3.476, 10.356, 14.324], [1.36, 3.317, 14.411], [8.776, 8.126, 15.428], [6.726, 5.808, 13.948], [3.876, 7.242, 17.301], [9.223, 3.901, 12.835], [4.397, 7.55, 8.975], [9.762, 5.631, 13.618], [0.728, 8.414, 14.416], [3.13, 5.353, 15.072], [5.96, 5.323, 15.606], [3.189, 2.636, 14.333], [2.553, 6.666, 16.252]]}, "run_times": ["melt and quench of 2 cells with the learned potential PET-MAD, 64 runs (162 atoms): 2,114 to 5,623 s each on 4 vCPUs (AMD EPYC, Intel Xeon).", "r²SCAN relaxation, 128 runs (162 atoms): 72 to 1,006 s each on 16 vCPUs (AMD EPYC, Intel Xeon).", "HSE06 single point, 4 runs (162 atoms): 407 to 1,090 s each on 16 vCPUs (AMD EPYC, Intel Xeon)."]}